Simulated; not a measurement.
{"stack_from_the_bottom_up": "RuAl(110) | IrAl(110)", "subject": "The electrical resistance and the adhesion of a clean, sharp join of two conductors, as at the floor of a via in a chip's wiring.", "series": ["Sharp joins with RuAl(110) (what changes is the other conductor, and with it the match of the lattices)", "Sharp joins with IrAl(110) (what changes is the other conductor, and with it the match of the lattices)"], "method": {"structure": "Plane-wave PAW r²SCAN in our DFT code, at 0 K, with a smooth cutoff centred on 570 eV and no spin–orbit coupling. The slab has 40 atoms and 25 Å², with vacuum beyond it and a dipole correction. Its crystals share one plane lattice, at which each bulk was relaxed along the normal. Each lead's outer planes keep that bulk's spacing, and the upper ones move as one block. The rest was relaxed with 30 k-points in the plane and 0.2 eV of Gaussian smearing, without spin.", "search": "The learned potentials PET-MAD-XS and PET-MAD proposed forms, in 360 relaxations and short anneals. Those varied each crystal's translation and twin, and the number of each lead's atoms at its face (by whole formula units), which come from or go to its bulk. 2 of 2 independent searches ended within 0.01 J/m² of PET-MAD's lowest. r²SCAN relaxed 1 form, and the lowest that kept both leads' crystals whole is given. The faces, their terminations and orientation, and the repeat were chosen, and not searched. The interfaces were kept sharp, so mixing and reaction weren't tried.", "resistance": "Landauer transmission at zero bias between two semi-infinite perfect crystals, from plane-wave PAW DFT in our DFT code, in r²SCAN, PBEsol, LAK (the meta-GGA of Lebeda, Aschebrock and Kümmel) and PBEsol+SOC (with spin–orbit coupling), all on one structure. The junction's potential comes from a slab of 80 atoms, with about 15 Å or more of each crystal, k-points that span 38 Å or more, a Gaussian smearing of 0.1 eV and no search for lower electronic states. Each crystal's potential comes from a bulk run of its own. The plane waves fade out smoothly around 570 eV in r²SCAN, 360 eV in PBEsol, 570 eV in LAK and 360 eV in PBEsol+SOC. The conductance per area, G, is averaged over the electrons' energies at 300 K, with the atoms at rest, and is summed over 202 inequivalent k-points in r²SCAN, on a fixed mesh of 20×20. With G₁ and G₂ the perfect crystals' ballistic conductances, the specific resistance is 1/G − (1/G₁ + 1/G₂)/2, a formula that takes the arriving electrons' directions to be randomised. 1 fΩ m² is 10⁻¹⁵ Ω m².", "adhesion": "The work of adhesion parts two materials. A bare lead is left with a perfect, pure face, for which any atoms come from or go to its bulk. Each half keeps the stack's plane lattice, and was shaken and relaxed by r²SCAN, with no search for reconstructions. The energies are single points with 66 k-points and 0.15 eV of smearing, extrapolated to none, each with a search for lower electronic states, which tries other magnetic orders in r²SCAN only. PBEsol and RPBE use r²SCAN's structures, scaled evenly to their own mean volume of the two leads."}, "checks_and_errors": {"resistance": "This method missed its lab check. On sharp joins of 27 pairs of elemental metals, the main method differed from the resistances measured in cold, mostly sputtered multilayers by a factor of 1.8 on average, with 16 too high, and several off by over threefold. A magnet counted by a quarter of the sum of its two spins' resistances. Without the 4 pairs that mix most in those samples the mean factor was 1.6. Where two pairs' measurements differ by over 75%, it ordered them rightly 83% of the time. Through a layer of h-BN it was many orders of magnitude under the one measurement, whose transferred sheet may not have been in clean contact. We found no usable measurement for a conducting liner, a residue or a compound's join. As a second code, SIESTA with TBtrans repeated 88 of our smaller junctions in PBEsol, on the same structures and by the same formula. Of those, 53 had a liner or residue, and 81 were drawn at random. It gave no result on 2 more. It hadn't finished 2 more. Our DFT code's whole resistance differed from SIESTA's by a median 1.9%, and by at most 17%.", "adhesion": "Works of adhesion missed our lab check, on 12 similar pairs, nearly all with Cu. Clean cells at 0 K differed from the measurements, most of which were made hot, by 99% of their size on average (10 too high).", "our_tests_of_these_stacks": "In 12 stacks, longer leads with refined k-points moved the resistance by under 4%, but by 9% through graphene. In eight, denser k-points moved the work by under 1%. Relaxing 4 Å more of each lead moved the work by up to 3%, and the resistance by up to 4% in six joins and by 5, 9 and 21% through three crystalline films. In 12 joins drawn at random, a search of twice the effort from another seed found a form over 0.01 J/m² lower once, by 0.02 J/m². Another orientation can change both values far more. ", "limits": "A real join is often rough, mixed or contaminated. A small repeat has no widely spaced misfit dislocations, and fixes the crystals' orientation and strain."}, "layers_in_r²SCAN": {"lower RuAl": {"crystal": "CsCl type", "surface_cells": 2, "principal_strains_in_the_plane_percent": [0.2, 0.2], "strain_along_the_normal_percent": -0.1}, "upper IrAl": {"crystal": "CsCl type", "surface_cells": 2, "principal_strains_in_the_plane_percent": [-0.2, -0.2], "strain_along_the_normal_percent": 0.1, "least_angle_between_its_closest_rows_and_those_of_the_crystal_below_deg": 0}, "atoms_added_to_the_lower_and_the_upper_lead's_perfect_face": [0, 0]}, "resistance": {"by_method": {"r²SCAN": {"specific_resistance_fOhm_m2": 4.05, "conductance_per_fOhm_m2": 0.1658, "perfect_crystal's_ballistic_conductance_per_fOhm_m2": {"lower RuAl": 1.37, "upper IrAl": 0.31}, "percent_of_channels_reflected": {"lower RuAl": 87.9, "upper IrAl": 46.5}, "percent_that_must_reflect_for_want_of_a_channel_at_the_same_wavevector_of_this_cell": {"lower RuAl": 78.0, "upper IrAl": 2.0}, "change_in_the_resistance_on_every_other_k_point_percent": -5.7}, "PBEsol": {"specific_resistance_fOhm_m2": 3.78, "conductance_per_fOhm_m2": 0.1759, "perfect_crystal's_ballistic_conductance_per_fOhm_m2": {"lower RuAl": 1.37, "upper IrAl": 0.325}, "percent_of_channels_reflected": {"lower RuAl": 87.2, "upper IrAl": 45.9}, "percent_that_must_reflect_for_want_of_a_channel_at_the_same_wavevector_of_this_cell": {"lower RuAl": 77.0, "upper IrAl": 2.0}, "change_in_the_resistance_on_every_other_k_point_percent": -1.8}, "LAK": {"specific_resistance_fOhm_m2": 4.69, "conductance_per_fOhm_m2": 0.1468, "perfect_crystal's_ballistic_conductance_per_fOhm_m2": {"lower RuAl": 1.37, "upper IrAl": 0.285}, "percent_of_channels_reflected": {"lower RuAl": 89.3, "upper IrAl": 48.6}, "percent_that_must_reflect_for_want_of_a_channel_at_the_same_wavevector_of_this_cell": {"lower RuAl": 79.0, "upper IrAl": 0.0}, "change_in_the_resistance_on_every_other_k_point_percent": 0.2}, "PBEsol+SOC": {"specific_resistance_fOhm_m2": 4.42, "conductance_per_fOhm_m2": 0.1558, "perfect_crystal's_ballistic_conductance_per_fOhm_m2": {"lower RuAl": 1.34, "upper IrAl": 0.309}, "percent_of_channels_reflected": {"lower RuAl": 88.3, "upper IrAl": 49.5}, "percent_that_must_reflect_for_want_of_a_channel_at_the_same_wavevector_of_this_cell": {"lower RuAl": 77.0, "upper IrAl": 1.0}, "program's_estimate_of_the_k_sum's_error_in_the_conductance_percent": 0.9}}, "range_across_methods_as_percent_of_their_mean": 21.5, "what_it_adds_to_a_via_of_10_by_10_nm_in_r²SCAN_ohm": 40.5, "specific_resistance_if_the_join_scattered_every_electron_at_random_from_r²SCAN's_leads_fOhm_m2": 1.98}, "adhesion": {"lower RuAl | upper IrAl": {"work_of_adhesion_J_m2": {"r²SCAN": 4.94, "PBEsol": 5.04, "RPBE": 4.13}, "work_functions_of_the_parted_faces_in_r²SCAN_eV": {"lower half": 4.78, "upper half": 5.11}}}, "with_copper_for_comparison": {"Cu(111) | RuAl(110)": {"specific_resistance_fOhm_m2": {"r²SCAN": 1.05, "PBEsol": 1.0, "LDA": 0.997}, "work_of_adhesion_J_m2": {"r²SCAN": 3.15, "PBEsol": 3.33, "RPBE": 2.43}, "notes": ["r²SCAN's resistance is with spin, and with moments of up to 0.3 μB at or near the join. Without spin the same structure has 1.02 fΩ m² (4% less). PBEsol and LDA lost those moments, which may be an artefact of r²SCAN, so the value without spin is the one to compare across methods."]}, "Cu(111) | IrAl(110)": {"specific_resistance_fOhm_m2": {"r²SCAN": 5.2, "PBEsol": 4.75, "LAK": 6.27, "PBEsol+SOC": 5.09}, "work_of_adhesion_J_m2": {"r²SCAN": 3.13, "PBEsol": 3.31, "RPBE": 2.43}}}, "bonds_and_charges_in_r²SCAN": {"lower RuAl | upper IrAl": {"spacing_of_the_two_first_layers_A": 2.11, "their_ranges_of_heights_A": [0.08, 0.09], "pairs_of_the_two_materials": {"Al-Al": {"shortest_A": 2.98}, "Al-Ir": {"shortest_A": 2.65, "within_3.14_A": {"per_nm2": 15.8, "mean_A": 2.65}}, "Ru-Al": {"shortest_A": 2.52, "within_3.19_A": {"per_nm2": 15.8, "mean_A": 2.52}}, "Ru-Ir": {"shortest_A": 2.99, "within_3.43_A": {"per_nm2": 15.8, "mean_A": 2.99}}}, "atoms_at_the_interface": {"lower RuAl": {"Al": {"atoms": 2, "mean_bader_charge_e": 2.18, "mean_hirshfeld_moment_muB": 0.0}, "Ru": {"atoms": 2, "mean_bader_charge_e": -2.13, "mean_hirshfeld_moment_muB": 0.0}}, "upper IrAl": {"Ir": {"atoms": 2, "mean_bader_charge_e": -2.38, "mean_hirshfeld_moment_muB": 0.0}, "Al": {"atoms": 2, "mean_bader_charge_e": 2.28, "mean_hirshfeld_moment_muB": 0.0}}}}, "the leads' deeper relaxed planes": {"lower RuAl": {"Al": {"atoms": 4, "mean_bader_charge_e": 2.12, "mean_hirshfeld_moment_muB": 0.0}, "Ru": {"atoms": 4, "mean_bader_charge_e": -2.15, "mean_hirshfeld_moment_muB": -0.02}}, "upper IrAl": {"Ir": {"atoms": 4, "mean_bader_charge_e": -2.26, "mean_hirshfeld_moment_muB": 0.0}, "Al": {"atoms": 4, "mean_bader_charge_e": 2.33, "mean_hirshfeld_moment_muB": 0.0}}}, "net_bader_charge_e_per_nm2": {"lower RuAl": -0.1, "upper IrAl": 0.1}}, "notes": ["r²SCAN found moments of up to 0.3 μB in the stack and 0.4 μB in the lower half, counting the slab's far faces. The other methods' single points lost them, so those moments may be an artefact of r²SCAN."], "structure": {"about": "The relaxed slab. Its first 8 atoms and its next 8 are perfect crystal, which the lower and the upper lead continue.", "cell_A": [[5.1759, 0.0, 0.0], [1.7253, 4.8799, 0.0], [0.0, 0.0, 33.0]], "atoms_A": [["Al", 2.588, 0.0, 8.607], ["Al", 0.863, 2.44, 8.607], ["Ru", 0.0, 0.0, 8.607], ["Ru", 3.451, 2.44, 8.607], ["Al", 2.588, 3.66, 6.5], ["Al", 4.313, 1.22, 6.5], ["Ru", 5.176, 3.66, 6.5], ["Ru", 1.725, 1.22, 6.5], ["Ir", 5.178, 3.661, 23.364], ["Ir", 1.727, 1.221, 23.364], ["Al", 2.59, 3.661, 23.364], ["Al", 4.315, 1.221, 23.364], ["Ir", 3.452, 2.441, 25.483], ["Ir", 0.002, 0.001, 25.483], ["Al", 0.864, 2.441, 25.483], ["Al", 2.59, 0.001, 25.483], ["Al", 2.588, 3.66, 14.867], ["Al", 4.313, 1.22, 14.867], ["Ru", 5.176, 3.66, 14.947], ["Ru", 1.725, 1.22, 14.947], ["Al", 0.862, 2.44, 12.825], ["Al", 2.588, 0.0, 12.825], ["Ru", 3.45, 2.44, 12.794], ["Ru", 0.0, 0.0, 12.794], ["Al", 4.313, 1.22, 10.696], ["Al", 2.588, 3.66, 10.696], ["Ru", 1.725, 1.22, 10.703], ["Ru", 5.176, 3.66, 10.703], ["Ir", 3.45, 2.44, 17.061], ["Ir", 0.0, 0.0, 17.061], ["Al", 0.863, 2.44, 16.972], ["Al", 2.588, 0.0, 16.972], ["Ir", 1.726, 1.22, 19.156], ["Ir", 5.176, 3.66, 19.156], ["Al", 4.314, 1.22, 19.122], ["Al", 2.588, 3.66, 19.122], ["Ir", 0.001, 0.001, 21.252], ["Ir", 3.452, 2.441, 21.252], ["Al", 2.589, 0.001, 21.259], ["Al", 0.864, 2.441, 21.259]]}, "run_times": ["r²SCAN relaxation of a bulk crystal, in our DFT code, 2 runs (2 atoms): 9 s each on 16 vCPUs (AMD EPYC).", "r²SCAN relaxation of the bulk crystals on their common plane lattice, in our DFT code (2 atoms): 64 s on 16 vCPUs (Intel Xeon).", "search for the stack's forms with the learned potentials PET-MAD-XS and PET-MAD, 2 runs (40 atoms): 170 to 186 s each on 16 vCPUs (AMD EPYC, Intel Xeon).", "r²SCAN relaxation of the stack, in our DFT code (40 atoms): 61 s on 16 vCPUs (AMD EPYC).", "r²SCAN single point, in our DFT code, 4 runs (20 to 40 atoms): 158 to 494 s each on 16 vCPUs (AMD EPYC, Intel Xeon).", "r²SCAN relaxation of one of the parted halves, in our DFT code, 3 runs (20 atoms): 25 to 141 s each on 16 vCPUs (AMD EPYC, Intel Xeon).", "PBEsol relaxation of a bulk crystal, in our DFT code, 2 runs (2 atoms): 8 to 21 s each on 16 vCPUs (AMD EPYC, Intel Xeon).", "PBEsol single point, in our DFT code, 3 runs (20 to 40 atoms): 57 to 237 s each on 16 vCPUs (AMD EPYC, Intel Xeon).", "RPBE relaxation of a bulk crystal, in our DFT code, 2 runs (2 atoms): 13 to 15 s each on 16 vCPUs (AMD EPYC).", "RPBE single point, in our DFT code, 3 runs (20 to 40 atoms): 69 to 248 s each on 16 vCPUs (AMD EPYC, Intel Xeon).", "r²SCAN transmission in our DFT code (80 atoms): 36 s on one H100.", "PBEsol transmission in our DFT code (80 atoms): 38 s on one H100.", "LAK transmission in our DFT code (80 atoms): 37 s on one H100.", "PBEsol+SOC transmission in our DFT code, 2 runs (80 atoms): 107 to 531 s each on one H100."]}